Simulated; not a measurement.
{"formula": "BaSr2GaO4F", "space_group": "I4/mcm", "property": "electric field gradients and quadrupole couplings", "method": {"name": "r²SCAN", "program": "dft", "known_error": "In our tests on 74 crystals, 83 quadrupole couplings of various elements lay typically 10% from the measured ones, and within 25% four times in five, though small ones can be far off."}, "notes": ["The gradients are for atoms at rest. Vzz is the tensor's principal value of largest size. A coupling is the size of eQVzz/h, for the isotope's tabulated quadrupole moment Q (Stone, IAEA, INDC(NDS)-0833, 2021).", "The remaining notes are on the crystal's structure and ground state.", "The gap in r²SCAN is typically 20 to 30% too narrow, by our tests."], "structure": {"cell": {"a": 6.904, "c": 11.424}, "sites": [["Ba", "4a", 0, 0, 0.25], ["Sr", "8h", 0.1676, 0.6676, 0], ["Ga", "4b", 0, 0.5, 0.25], ["O", "16l", 0.1432, 0.6432, 0.3576], ["F", "4c", 0, 0, 0]], "relaxed_in": "r²SCAN", "starting_structure": "a calculated one from the Materials Cloud three-dimensional crystals database, as copied in the data set Massive Atomic Diversity"}, "values": {"sites": {"Ba": {"Vzz_1e21_V_per_m2": 6.14, "asymmetry": 0.0, "isotope": "137Ba", "quadrupole_coupling_size_MHz": 35.0, "highest_NQR_line_MHz": 17.5}, "Sr": {"Vzz_1e21_V_per_m2": 3.0, "asymmetry": 0.63, "isotope": "87Sr", "quadrupole_coupling_size_MHz": 22.1, "highest_NQR_line_MHz": 3.56}, "Ga": {"Vzz_1e21_V_per_m2": -5.07, "asymmetry": 0.0, "Vzz_axis": "along c", "isotope": "69Ga", "quadrupole_coupling_size_MHz": 21.0, "highest_NQR_line_MHz": 10.5}, "O": {"Vzz_1e21_V_per_m2": 5.22, "asymmetry": 0.42, "isotope": "17O", "quadrupole_coupling_size_MHz": 3.23, "highest_NQR_line_MHz": 0.938}, "F": {"Vzz_1e21_V_per_m2": -0.115, "asymmetry": 0.0}}}, "ground_state": {"method": "r²SCAN", "program": "dft", "energy_above_hull_meV_per_atom": 0, "magnetic_order": "none"}, "notes_on_the_results": {"notes": ["By Löwdin's projections, Ga's p orbital along the axis of Vzz holds 0.48 electrons, and the two across it 0.46 each on average. These counts move charge from anions to cations, so they compare only between sites with like neighbours, and to about 0.03 electron. So small an imbalance says little about the gradient."]}, "run_times": {"this_property": ["r²SCAN single point with electric field gradients (18 atoms, 144 k-points): 16 s on 4 vCPUs (AMD EPYC).", "r²SCAN single point (18 atoms, 144 k-points): 12 s on 4 vCPUs (AMD EPYC).", "Together these used 1.9 vCPU-minutes."]}}